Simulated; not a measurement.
{"material": "amorphous Si₀.₉Zr₀.₁O₂ on GaN", "family": "amorphous insulators on GaN and silicon carbide", "design": {"channel": "GaN", "host": "Si", "guest": "Zr", "share": 0.1, "nitrogen": 0}, "what": "band alignment of amorphous Si₀.₉Zr₀.₁O₂ on GaN(0001)", "method": "The line-up is the mean of 10 stacks in r²SCAN, and the insulator's edges are the median of 6 vibrating cells in dielectric-dependent PBE0. All were quenched with the learned potential PET-MAD. The channel's edges are HSE06's, with spin–orbit coupling. The code is our DFT code, but for the channel's lattice and spin–orbit shift and the permittivity, which are VASP's. The interfaces are abrupt, with no interlayer. A stack has a gap if r²SCAN gives it over 0.3 eV at its one k-point. The others are averaged in, and the barriers are unsound if they are the majority. The optical permittivity is from r²SCAN in VASP.", "check_against_measurements": {"summary": "Barriers for holes were compared with 18 photoemission values from three groups, mostly of simple oxides on GaN. A change of insulator within one group's values was 0.63 eV off, against 1.03 eV for predicting no change, but among the metal oxides alone it was hardly better than predicting no change. Barriers for electrons failed the same check (1.6 eV off, no better than no change), and oxynitrides, the interface's own dipole and the other properties are unchecked.", "properties": {"barrier for holes": {"bar": "missed, with an error in a change of 0.63 eV, where 0.5 was allowed and predicting no change gives 1.03", "least_change_taken_as_resolved": "0.65 eV"}}, "failed": {"barrier for electrons": "an error in a change of 1.63 eV, against a bar of 0.50 and 1.60 for predicting no change"}}, "known_limit": "Against 12 measured cases on GaN and SiC, ten of this method's conduction edges were within about 0.8 eV, as often high as low. MgO's was about 3 eV too low, and that of an oxide of Al and Ti 1.5 eV too high. So a change in the barrier for electrons between insulators was no better than predicting none.", "caveats": ["By our own rule, a cell is partly crystallised if its cations' strongest Bragg peak is over half a perfect crystal's. Glassy ones have 0.15 to 0.4 of it, and some lie between.", "The hybrid's gaps of these glasses can miss those of real films by about 2 eV either way. Silica's is 9.9 eV against a measured 8.9 (Afanas'ev and Stesmans, 2000), and MgO's barriers on GaN are 2.3 eV for holes and 0.1 for electrons, against a measured 1.2 and 2.8 (Supardan and colleagues, 2019)."], "against_photoemission": "This very pair wasn't compared. In the check's SiO₂ on GaN, the barrier for holes is within 0.1 eV of the median of 2 series of measurements (whose values span 1.2 eV). This design may miss by another amount.", "percent_of_stacks_with_a_gap": 90.0, "channel_gap_ev": 3.154, "values": {"electron_barrier_ev": 4.17, "hole_barrier_ev": 2.067, "insulator_gap_ev": 9.391, "density_g_cm3": 2.468, "optical_permittivity": 2.275}, "standard_errors_of_sampling": {"electron_barrier_ev": 0.178, "hole_barrier_ev": 0.172, "insulator_gap_ev": 0.097, "density_g_cm3": 0.035, "optical_permittivity": 0.019}, "partly_crystallised_but_counted_with_the_rest": {"stacks": "0 of 10", "cells_of_the_glass": "0 of 6"}, "definitions": "The barrier for holes is the channel's valence edge less the insulator's, and that for electrons is the insulator's conduction edge less the channel's. By our own rule, the glass's valence edge passes over one filled level for every 20 anions, which in oxides usually puts it 0.2 to 0.7 eV under the highest, and with nitrogen can put it further. Its conduction edge passes over up to as many empty levels that are spread over fewer than ten atoms.", "run_times": ["r²SCAN and HSE06 on the channel's crystal in our DFT code (4 atoms): 11 s on 16 vCPUs (Intel Xeon).", "melt, quench and vibrations of the glass with PET-MAD, 6 runs (114 atoms): 2,374 to 2,482 s each on 4 vCPUs (AMD EPYC).", "r²SCAN relaxation of the glass in our DFT code, 6 runs (114 atoms): 124 to 277 s each on 16 vCPUs (AMD EPYC, Intel Xeon).", "levels of the glass in our DFT code, once with HSE06 and twice with dielectric-dependent PBE0, 6 runs (114 atoms): 188 to 464 s each on 16 vCPUs (AMD EPYC, Intel Xeon).", "melt and quench of the insulator on the channel with PET-MAD, 10 runs (297 atoms): 1,053 to 2,272 s each on 16 vCPUs (AMD EPYC, Intel Xeon).", "r²SCAN relaxation of the stack in our DFT code, 10 runs (387 atoms): 348 to 521 s each on 16 vCPUs (AMD EPYC)."]}